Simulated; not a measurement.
{"material": "amorphous SiO₂/largely crystalline HfO₂ with an oxide layer of 75% P and 25% Po", "family": "dipole layers between amorphous silica and largely crystalline hafnia", "design": {"dopant": "P", "codopant": "Po", "share": 25}, "added_cations_1e14_per_cm2": {"P": 5.44, "Po": 1.81}, "method": "Learned potentials made this structure. NEP89 quenched the two films, and PET-MAD relaxed them, and then, with every mass set to 25 u, melted the middle of the stack at 5000 K, held it at 3200 K for 4.5 ps, cooled it to 1400 K in 9 ps and then to 100 K, and relaxed it. r²SCAN at 500 eV (PAW, Γ point, dipole correction) then relaxed it for up to 12 steps, towards 0.12 eV/Å. Atoms tagged 0 stayed where the potentials put them, and those tagged 2 moved as one body. The undoped stacks' and crystalline oxides' values were calculated beforehand in the DFT code, with the same PAW files. A threshold shift is the vacuum step of a blank, which is the same stack with a layer of HfO₂, less this stack's. In trials with P alone, no chain of bonds joined the silica to the hafnia in 3 of 16 cells. The shift of such a cell is that of two separate faces with the oxide between them, and not of a bonded gate stack.", "check_against_measurements": "This method missed its check: for six elements, differences between mean shifts were 0.32 V off, where 0.25 was allowed and predicting no change gives 0.44. That supports a large change's direction, and not its size. The other quantities are unchecked. No measured shift was compared for P. No measured shift was compared for Po.", "limits": "There is no silicon channel, gate metal or fixed charge, and the layer was put at the interface by hand. The potentials have no explicit long-range electrostatics. PET-MAD's energies favour large dipoles more than r²SCAN's do, so it probably exaggerates differences between layers. The slab's free faces can set its gap. The melt's height is fixed by an assumed volume for each oxide, which the added thickness mostly repeats.", "note": "This is one small glass. Its step scatters from glass to glass by 0.6 to 1.2 V, depending on the layer, so only the mean of many is a prediction. A state's shares are as the DFT code divides it among the atoms, and another division would give other shares.", "zero_of_the_shifts": "The blank only adds HfO₂ to HfO₂, which should shift nothing, yet its vacuum step lies 0.26 ± 0.05 V from that of the stack with no layer, for an unknown cause. So the zero of these shifts is unsure by about that much, and those from the blank were mostly more negative than the measured ones.", "threshold_shift_of_all_cells_V": {"mean": -1.216, "standard_error": 0.086, "cells": 121, "mean_from_the_stack_with_no_layer": -0.967}, "r2SCAN": {"vacuum_step_hafnia_less_silica_eV": -1.425, "slab_gap_eV": 3.415, "highest_filled_state_shares": {"Si": 0.0, "O": 0.96, "Hf": 0.01, "Po": 0.0, "P": 0.03}, "lowest_empty_state_shares": {"Si": 0.01, "O": 0.44, "Hf": 0.03, "Po": 0.5, "P": 0.03}, "threshold_shift_V": -0.657, "largest_force_left_eV_per_angstrom": 0.031, "dopants": {"P": {"effective_coordination_number": 3.91, "oxygen_bond_angstrom": 1.538, "share_of_its_oxygens_on_Si": 0.35, "share_of_its_oxygens_on_Hf": 0.43}, "Po": {"effective_coordination_number": 3.67, "oxygen_bond_angstrom": 2.067, "share_of_its_oxygens_on_Si": 0.62, "share_of_its_oxygens_on_Hf": 0.25}}, "Si_O_Si_bridges": 42, "oxygens_on_one_Si": 13, "O_O_bonds": 0}, "structure_from_the_learned_potentials": {"cell_angstrom": [10.5, 10.5, 30.0], "elements": "Si Si Si O O Si O Si O O O O O Si O Si O Si O O O Si O O Si O O O O O Si Si Si O Si Si O Si O O O O Si O Si O O O O O Si Si O O O Si Si O O O Si O O Si O O O O O O O O Hf O O O Hf O O O O O O O O O O O Hf Hf O O O O Hf O Hf Hf Hf Hf Hf O O O O Hf O Hf O Hf Hf O O O O Hf O O Hf O Hf Hf Hf O O Hf Hf O Hf Hf O O O O Hf O O O O O O O O O O O O O O O Po O P O P O O O P O O O O O P P O O P Po O", "tags": "100000100111101010100010000011111100110000011010001111111110111101101000122212212212222111111221112121211212122211211122211221112212212111221221111111111111111111111111111", "positions_angstrom": [[4.582, 4.906, 11.417], [4.351, 6.326, 8.82], [2.448, 8.462, 7.971], [2.838, 4.144, 6.131], [7.627, 9.33, 5.273], [5.653, 1.527, 7.72], [5.292, 0.627, 8.967], [7.677, 0.293, 5.968], [6.146, 0.677, 6.401], [0.912, 4.476, 13.138], [9.664, 10.144, 12.007], [4.049, 6.048, 10.373], [6.074, 5.249, 11.895], [7.079, 5.138, 6.073], [7.215, 9.876, 11.14], [1.261, 4.443, 6.381], [1.666, 4.079, 10.616], [0.442, 7.311, 6.322], [4.648, 9.314, 10.664], [1.574, 8.473, 6.588], [0.241, 3.421, 5.58], [9.214, 2.897, 5.896], [9.798, 6.077, 14.608], [8.537, 1.519, 5.237], [8.112, 7.9, 5.903], [5.745, 7.101, 8.662], [7.882, 7.853, 7.524], [10.353, 6.924, 7.772], [9.63, 3.935, 9.893], [3.277, 8.332, 14.26], [0.019, 7.607, 9.279], [8.778, 10.008, 10.639], [5.703, 9.904, 11.778], [0.346, 6.235, 10.088], [7.291, 6.694, 8.513], [4.309, 4.074, 6.81], [5.34, 6.796, 14.732], [10.066, 9.996, 13.557], [3.362, 9.729, 8.319], [4.557, 2.524, 7.122], [8.149, 4.062, 5.512], [8.451, 0.153, 7.385], [8.473, 1.536, 8.254], [9.39, 8.661, 9.872], [4.036, 10.376, 9.608], [7.405, 5.312, 7.665], [1.393, 8.467, 9.211], [3.285, 7.091, 7.885], [7.002, 2.208, 8.324], [9.685, 7.836, 5.469], [4.889, 8.319, 14.373], [9.923, 4.772, 13.651], [7.934, 6.313, 9.96], [3.392, 4.941, 12.542], [8.861, 5.091, 12.476], [1.987, 9.126, 14.981], [3.925, 1.928, 11.49], [8.906, 0.882, 9.725], [5.344, 9.426, 15.56], [4.376, 4.826, 8.244], [2.108, 3.976, 12.185], [5.64, 8.917, 13.06], [2.709, 2.47, 12.452], [0.536, 4.672, 9.582], [0.984, 4.418, 8.001], [3.171, 1.024, 10.351], [5.099, 0.926, 12.086], [9.368, 2.627, 7.494], [7.58, 2.242, 13.426], [7.318, 6.586, 5.339], [1.026, 5.926, 5.743], [5.529, 4.662, 5.884], [1.314, 9.96, 20.701], [3.797, 6.441, 22.941], [6.284, 1.195, 24.7], [3.797, 9.941, 22.942], [6.358, 2.937, 20.618], [6.327, 6.442, 22.743], [1.08, 6.437, 22.764], [5.238, 4.698, 21.081], [6.284, 4.693, 24.697], [3.485, 1.188, 24.76], [5.092, 1.265, 21.08], [8.724, 8.189, 24.763], [1.039, 4.688, 24.72], [6.284, 8.198, 24.693], [9.054, 2.934, 22.948], [7.412, 2.217, 18.283], [6.554, 9.894, 20.671], [4.057, 8.146, 19.402], [5.2, 8.268, 21.167], [0.046, 6.553, 19.197], [5.309, 6.572, 19.4], [6.326, 9.948, 22.739], [2.336, 6.439, 24.343], [9.93, 2.95, 19.495], [1.42, 6.395, 20.604], [9.414, 4.866, 18.979], [10.172, 1.186, 23.243], [8.996, 1.178, 19.337], [7.577, 9.94, 24.328], [2.797, 6.547, 19.055], [1.081, 9.94, 22.762], [2.164, 2.639, 18.671], [0.023, 4.778, 21.077], [2.336, 2.937, 24.343], [8.05, 6.477, 19.047], [10.169, 4.686, 23.246], [7.716, 8.123, 20.959], [7.577, 6.439, 24.33], [2.336, 9.939, 24.344], [9.053, 9.937, 22.946], [10.427, 8.256, 21.14], [2.428, 1.22, 20.773], [6.329, 2.938, 22.74], [1.174, 2.979, 20.58], [3.884, 8.75, 17.407], [7.593, 1.279, 20.787], [7.577, 2.936, 24.329], [3.484, 8.189, 24.76], [4.915, 4.691, 23.224], [4.068, 4.96, 19.1], [6.765, 6.283, 20.678], [1.081, 2.933, 22.761], [3.8, 2.94, 22.944], [9.135, 8.086, 19.486], [3.893, 1.25, 19.264], [1.575, 2.656, 16.133], [4.914, 8.192, 23.222], [4.916, 1.191, 23.223], [8.365, 4.248, 17.254], [1.04, 8.19, 24.72], [8.723, 4.686, 24.761], [9.458, 7.595, 16.579], [10.17, 8.189, 23.245], [7.736, 4.424, 20.362], [10.34, 0.95, 20.963], [2.512, 8.354, 20.723], [1.04, 1.19, 24.72], [8.726, 1.185, 24.762], [4.895, 3.008, 19.146], [9.054, 6.438, 22.951], [3.483, 4.69, 24.758], [4.998, 9.994, 19.384], [3.105, 4.358, 17.232], [6.17, 3.364, 16.287], [4.604, 3.314, 10.906], [1.1, 7.647, 15.07], [10.389, 0.895, 17.772], [9.521, 0.853, 14.337], [4.732, 4.967, 15.63], [8.199, 2.022, 15.967], [8.643, 2.135, 14.433], [9.545, 3.411, 14.483], [4.232, 9.973, 16.53], [2.499, 4.547, 20.511], [0.986, 9.561, 16.459], [0.265, 9.299, 18.9], [0.865, 10.238, 17.785], [1.149, 9.93, 13.82], [3.035, 10.318, 15.614], [0.668, 4.428, 17.806], [2.191, 10.489, 18.566], [8.076, 9.836, 19.142], [7.492, 3.046, 16.973], [10.057, 7.504, 15.236], [5.173, 5.687, 17.331], [4.576, 0.754, 17.26], [1.767, 3.474, 17.351], [7.824, 4.444, 10.883], [9.446, 8.599, 14.224]]}, "structure_after_r2SCAN": {"cell_angstrom": [10.5, 10.5, 30.0], "elements": "Si Si Si O O Si O Si O O O O O Si O Si O Si O O O Si O O Si O O O O O Si Si Si O Si Si O Si O O O O Si O Si O O O O O Si Si O O O Si Si O O O Si O O Si O O O O O O O O Hf O O O Hf O O O O O O O O O O O Hf Hf O O O O Hf O Hf Hf Hf Hf Hf O O O O Hf O Hf O Hf Hf O O O O Hf O O Hf O Hf Hf Hf O O Hf Hf O Hf Hf O O O O Hf O O O O O O O O O O O O O O O Po O P O P O O O P O O O O O P P O O P Po O", "tags": "100000100111101010100010000011111100110000011010001111111110111101101000122212212212222111111221112121211212122211211122211221112212212111221221111111111111111111111111111", "positions_angstrom": [[4.662, 4.939, 11.414], [4.351, 6.326, 8.82], [2.448, 8.462, 7.971], [2.838, 4.144, 6.131], [7.627, 9.33, 5.273], [5.653, 1.527, 7.72], [5.273, 0.647, 8.968], [7.677, 0.293, 5.968], [6.146, 0.677, 6.401], [1.014, 4.782, 13.01], [9.64, 10.247, 11.875], [4.093, 6.067, 10.38], [6.133, 5.272, 11.93], [7.079, 5.138, 6.073], [7.208, 9.947, 10.933], [1.261, 4.443, 6.381], [1.776, 4.15, 10.576], [0.442, 7.311, 6.322], [4.611, 9.357, 10.646], [1.574, 8.473, 6.588], [0.241, 3.421, 5.58], [9.214, 2.897, 5.896], [9.944, 6.389, 14.55], [8.537, 1.519, 5.237], [8.112, 7.9, 5.903], [5.745, 7.101, 8.662], [7.882, 7.853, 7.524], [10.353, 6.924, 7.772], [9.707, 3.921, 9.973], [3.422, 8.533, 14.078], [0.024, 7.608, 9.268], [8.785, 10.042, 10.523], [5.745, 9.979, 11.651], [0.354, 6.246, 10.082], [7.291, 6.694, 8.513], [4.309, 4.074, 6.81], [5.499, 7.077, 14.729], [10.201, 10.214, 13.353], [3.362, 9.729, 8.319], [4.557, 2.524, 7.122], [8.149, 4.062, 5.512], [8.451, 0.153, 7.385], [8.473, 1.536, 8.254], [9.394, 8.68, 9.812], [4.0, 10.418, 9.596], [7.405, 5.312, 7.665], [1.4, 8.465, 9.211], [3.285, 7.091, 7.885], [7.002, 2.208, 8.324], [9.685, 7.836, 5.469], [5.033, 8.54, 14.236], [10.05, 5.096, 13.56], [7.961, 6.328, 9.942], [3.502, 4.984, 12.56], [8.947, 5.409, 12.428], [2.138, 9.43, 14.66], [3.932, 1.988, 11.461], [8.974, 0.935, 9.684], [5.47, 9.793, 15.282], [4.376, 4.826, 8.244], [2.184, 4.088, 12.155], [5.833, 8.989, 12.911], [2.73, 2.557, 12.428], [0.578, 4.683, 9.586], [0.984, 4.418, 8.001], [3.158, 1.088, 10.329], [5.122, 0.98, 12.028], [9.368, 2.627, 7.494], [7.958, 2.533, 12.982], [7.318, 6.586, 5.339], [1.026, 5.926, 5.743], [5.529, 4.662, 5.884], [1.364, 10.478, 20.22], [3.871, 6.975, 22.444], [6.358, 1.729, 24.204], [3.871, 10.474, 22.446], [6.427, 3.442, 20.13], [6.4, 6.975, 22.247], [1.153, 6.971, 22.268], [5.306, 5.245, 20.573], [6.357, 5.226, 24.201], [3.558, 1.721, 24.264], [5.173, 1.762, 20.597], [8.798, 8.723, 24.267], [1.112, 5.222, 24.224], [6.358, 8.732, 24.197], [9.127, 3.468, 22.452], [7.398, 2.664, 17.833], [6.653, 10.407, 20.177], [4.114, 8.681, 18.968], [5.286, 8.796, 20.685], [0.122, 7.021, 18.727], [5.391, 7.154, 18.858], [6.4, 10.482, 22.243], [2.409, 6.972, 23.847], [9.986, 3.469, 18.995], [1.474, 6.912, 20.139], [9.455, 5.36, 18.446], [10.245, 1.72, 22.747], [9.067, 1.69, 18.865], [7.65, 10.473, 23.832], [2.888, 7.063, 18.637], [1.154, 10.473, 22.266], [2.207, 3.203, 18.171], [0.072, 5.288, 20.59], [2.409, 3.471, 23.847], [8.11, 6.954, 18.534], [10.242, 5.22, 22.75], [7.792, 8.633, 20.4], [7.65, 6.973, 23.834], [2.409, 10.472, 23.848], [9.127, 10.471, 22.45], [10.483, 8.781, 20.621], [2.491, 1.751, 20.295], [6.402, 3.471, 22.244], [1.232, 3.502, 20.097], [3.829, 9.263, 16.988], [7.674, 1.802, 20.308], [7.65, 3.469, 23.833], [3.558, 8.722, 24.263], [4.989, 5.225, 22.728], [4.17, 5.483, 18.69], [6.83, 6.816, 20.158], [1.155, 3.466, 22.265], [3.873, 3.474, 22.448], [9.214, 8.572, 18.901], [3.957, 1.751, 18.808], [1.826, 3.235, 15.611], [4.988, 8.726, 22.726], [4.99, 1.724, 22.727], [8.402, 4.616, 16.723], [1.114, 8.724, 24.224], [8.796, 5.219, 24.265], [9.599, 7.993, 16.466], [10.243, 8.722, 22.749], [7.784, 4.925, 19.852], [10.405, 1.479, 20.471], [2.572, 8.898, 20.271], [1.114, 1.724, 24.224], [8.8, 1.719, 24.266], [4.912, 3.492, 18.712], [9.128, 6.972, 22.455], [3.556, 5.224, 24.262], [5.104, 10.509, 18.888], [3.112, 5.019, 16.806], [6.312, 3.636, 15.616], [4.654, 3.355, 10.885], [1.246, 7.967, 14.972], [10.471, 1.439, 17.272], [9.778, 1.139, 14.088], [4.822, 5.214, 15.351], [8.266, 2.255, 15.592], [8.878, 2.405, 14.131], [9.714, 3.695, 14.341], [4.296, 10.441, 16.101], [2.539, 5.059, 20.067], [1.091, 10.098, 15.992], [0.34, 9.83, 18.402], [0.942, 10.785, 17.312], [1.294, 10.065, 13.406], [3.175, 10.728, 15.078], [0.65, 4.915, 17.212], [2.253, 11.05, 18.096], [8.172, 10.362, 18.639], [7.546, 3.396, 16.48], [10.212, 7.829, 15.128], [5.499, 5.666, 17.079], [4.619, 1.248, 16.78], [1.841, 4.029, 16.846], [7.932, 4.515, 10.959], [9.574, 8.887, 14.125]]}, "run_times": ["melt and quench of 2 cells with the learned potential PET-MAD, 64 runs (171 atoms): 2,550 to 6,141 s each on 4 vCPUs (AMD EPYC, Intel Xeon).", "r²SCAN relaxation, 126 runs (171 atoms): 370 to 3,231 s each on 16 vCPUs (AMD EPYC, Intel Xeon).", "HSE06 single point, 4 runs (171 atoms): 713 to 1,000 s each on 16 vCPUs (AMD EPYC)."]}